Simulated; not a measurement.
{"formula": "Ca2Pt3InAl4", "space_group": "P-4m2", "property": "electric field gradients and quadrupole couplings", "method": {"name": "r²SCAN", "program": "dft", "known_error": "These runs use's own PAW data, which differ from the ground state's."}, "notes": ["The gradients are for atoms at rest. Vzz is the tensor's principal value of largest size. A coupling is the size of eQVzz/h, for the isotope's tabulated quadrupole moment Q (Stone, IAEA, INDC(NDS)-0833, 2021). A site's number counts its element's sites in the structure's order.", "Spin–orbit coupling is left out, which can move the gradients at and beside Pt and In. In our tests it moved some heavy elements' by next to nothing, and Bi's in Bi₂Se₃ by over half.", "At Ca, In, Al2 and Al3, a coarser mesh of k-points may change the gradient by up to a quarter, or by 0.04 × 10²¹ V/m² where it is small."], "caution": "Some of these results are doubtful; see the notes after them.", "structure": {"cell": {"a": 4.244, "c": 10.864}, "sites": [["Ca", "2g", 0, 0.5, 0.2573], ["Pt", "1a", 0, 0, 0], ["Pt", "2g", 0, 0.5, 0.6258], ["In", "1b", 0.5, 0.5, 0], ["Al", "1c", 0.5, 0.5, 0.5], ["Al", "1d", 0, 0, 0.5], ["Al", "2g", 0, 0.5, 0.8528]], "relaxed_in": "r²SCAN", "starting_structure": "a calculated one from the Alexandria database"}, "values": {"sites": {"Ca": {"Vzz_1e21_V_per_m2": 1.68, "asymmetry": 0.18, "isotope": "43Ca", "quadrupole_coupling_size_MHz": 1.65, "highest_NQR_line_MHz": 0.353}, "Pt1": {"Vzz_1e21_V_per_m2": -5.01, "asymmetry": 0.0, "Vzz_axis": "along c"}, "Pt2": {"Vzz_1e21_V_per_m2": -9.3, "asymmetry": 0.18, "Vzz_axis": "along c (towards a neighbouring Al)"}, "In": {"Vzz_1e21_V_per_m2": -5.65, "asymmetry": 0.0, "isotope": "115In", "quadrupole_coupling_size_MHz": 105, "highest_NQR_line_MHz": 17.6}, "Al1": {"Vzz_1e21_V_per_m2": null}, "Al2": {"Vzz_1e21_V_per_m2": -0.02}, "Al3": {"Vzz_1e21_V_per_m2": -1.63, "asymmetry": 0.44, "isotope": "27Al", "quadrupole_coupling_size_MHz": 5.77, "highest_NQR_line_MHz": 1.67}}}, "ground_state": {"method": "r²SCAN", "program": "dft", "energy_above_hull_meV_per_atom": 91, "magnetic_order": "none"}, "notes_on_the_results": {"notes": ["In 10²¹ V/m², Vzz comes out as +0.07 (asymmetry 0.00) at Al1. That isn't given as a value, since it changes much with the k-points.", "By Löwdin's projections in the DFT code, Pt1's d orbitals hold 9.07 electrons, and dxy + dx²−y² − (dxz + dyz)/2 − dz² is −0.01, with z along the axis of Vzz; Pt2's d orbitals hold 9.10 electrons, and dxy + dx²−y² − (dxz + dyz)/2 − dz² is +0.04, with z along the axis of Vzz. These counts move charge from anions to cations, so they compare only between sites with like neighbours, and to about 0.03 electron. A positive imbalance makes Vzz more positive, but uneven p orbitals, which aren't counted, often outweigh it.", "The gradient at Pt1 and Pt2 is what is left of large parts that cancel.", "We haven't compared a gradient at Pt1 and Pt2 with measurement, so the known error doesn't cover it.", "At Al2 the asymmetry comes out as 0.00, and 27Al's coupling and highest NQR line as 0.059 and 0.018 MHz. Only Vzz is given as a value, and it shows only that the gradient is near zero, since in a metal so small a one may be mostly the k-mesh's noise."]}, "run_times": {"this_property": ["r²SCAN single point with electric field gradients (10 atoms, 1,960 k-points): 2.5 min on 4 vCPUs (Intel Xeon).", "r²SCAN single point with electric field gradients on a coarser k-mesh as a check (10 atoms, 968 k-points): 77 s on 4 vCPUs (Intel Xeon).", "r²SCAN single point (10 atoms, 432 k-points): 21 s on 4 vCPUs (AMD EPYC).", "Together these used 16 vCPU-minutes."]}}